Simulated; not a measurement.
{"formula": "NaAc5S8", "space_group": "I-4", "property": "band gap", "method": {"name": "HSE06, without phonons or spin–orbit coupling, but for the values that name the coupling", "program": "dft", "known_error": "In our tests on 150 semiconductors to which it gave 1 to 4 eV, HSE06 missed the measured gap by 0.3 eV on average, and was up to about 1 eV too narrow in ionic ones."}, "notes": ["The change that spin–orbit coupling makes to the gap is from HSE06 made self-consistent with it.", "In our tests on 16 gaps under 4 eV, HSE06 with the coupling was 0.2 eV narrower than measured on average, and it can be 1 eV narrower in an ionic crystal.", "Coordinates of k are in the reciprocal axes of the conventional cell."], "structure": {"cell": {"a": 8.986, "c": 9.005}, "sites": [["Na", "2a", 0, 0, 0], ["Ac", "2c", 0, 0.5, 0.25], ["Ac", "8g", 0.1313, 0.2514, 0.6299], ["S", "8g", 0.0734, 0.3251, 0.9532], ["S", "8g", 0.0766, 0.1787, 0.3099]], "relaxed_in": "r²SCAN+rVV10", "starting_structure": "a calculated one from the Alexandria database"}, "values": {"band_gap_eV": 3.13, "gap_type": "indirect", "valence_top_at": "zone-boundary point k = (0, 0, 1)", "conduction_bottom_at": "Γ", "least_direct_gap_eV": 3.18, "least_direct_gap_at": "Γ", "band_gap_with_spin_orbit_eV": 3.06, "gap_type_with_spin_orbit": "direct, or nearly so", "least_direct_gap_with_spin_orbit_eV": 3.06}, "ground_state": {"method": "r²SCAN+rVV10", "program": "dft", "energy_above_hull_meV_per_atom": 0, "band_gap_eV": 2.62, "band_gap_with_spin_orbit_eV": 2.58, "magnetic_order": "none"}, "run_times": {"this_property": ["HSE06 single point with band energies (14 atoms, 3×3×3 k-mesh, bands at 4 k-points): 26 s on 32 vCPUs (Intel Xeon).", "HSE06 single point (14 atoms, 16 k-points): 18 s on 16 vCPUs (Intel Xeon).", "HSE06+SOC single point (14 atoms, 16 k-points): 6.2 min on 32 vCPUs (Intel Xeon).", "Together these used 3.6 vCPU-hours."]}}